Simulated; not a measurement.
{"subject": "A step of wet etching: the Si–Si bond of Si(OH)F₂–SiH₃, attacked in water by OH⁻, with 3 further water molecules", "context": "The cluster is a free molecule that stands for one site of silicon, with no lattice to hold it. The etchant is met in TMAH, KOH and ammonia baths. Clusters and etchants are crossed systematically, so this needn't be a workable etch, and one step's rate isn't a film's etch rate.", "cluster_smiles": "O[Si:1](F)(F)[SiH3:2]", "etchant_smiles": "[OH-:3]", "numbered_atoms": "1 is the centre, 2 leaves it, and 3 or an atom like it attacks. Protons on N, O, S and halogens are free to move, so the names are of the starting forms.", "total_charge": -1, "method": {"search": "A learned potential (OrbMol-v2), with a correction for the solvent that we fitted to DFT, searched at random for the complexes, intermediates and saddles, with protons passing directly or by way of the other molecules. It kept only paths on which the named etchant breaks the named bond, though a water may bind the centre too, and which leave the cluster's other bonds whole. So an attack by another of the molecules, on another bond or on a capping group may be faster. Most of that search ran on a quicker network that we taught to copy the potential, which then refined the lowest. All structures are closed shells, so no path by way of radicals, or of the solid's own electrons and holes, was searched.", "structures_and_vibrations": "B3LYP-D4 in PySCF, in a C-PCM continuum of water with SMD's radii (but at least 2 Å for metals), then converged the lowest candidates, followed each saddle downhill to both its ends by relaxations in short steps, and gave the vibrations, by differences of its forces. Its basis is def2-SVP on H to F, and def2-TZVP on heavier atoms without the main groups' f functions, with diffuse functions on N, chalcogens and halogens. Every structure, vibration and energy here is from DFT or beyond. ", "energies": "Final energies are single points by PySCF, in the def2-TZVPD basis with density fitting, in SMD's continuum of water at 25 °C, with SMD18's radii for Br and I and at least 2 Å for each metal. Elements past Kr have def2's scalar-relativistic core potentials, and there is no other relativity, no spin–orbit coupling and no counterpoise correction. The second continuum is C-PCM, with 1.2 times the van der Waals radii (1.32 Å for H, and at least 2.4 Å for metals) and no surface tensions. The values in a vacuum are on the same structures. There most ions with two or more negative charges don't bind their last electrons, which only the basis holds in. CCSD(T) is a composite estimate of its basis limit in a vacuum, with ωB97M-V's solvation energy added: Hartree–Fock in quadruple zeta, MP2's correlation extrapolated from triple and quadruple zeta (both by PySCF), and Psi4's DLPNO-CCSD(T) less its local MP2 in triple zeta, with its normal cut-offs, but for a tight one on pairs and looser ones on triples. The bases are jun-cc-pV(n+d)Z for H, B to F and Al to Cl, cc-pwCVnZ for the d block, and aug-cc-pwCVnZ less its highest diffuse shell for the heavier p block, with core potentials from Cu on. The d block's outer cores and the heavier p block's d shells are correlated, and other cores are frozen. On 14 small reactions of ours, the local approximation was 0.014 eV (0.6% of their mean size) from canonical CCSD(T) on average, and at most 0.04 eV (3%), and bound every complex a little too weakly.", "charges_and_bond_orders": "Charges, Wiberg's bond orders (both in intrinsic atomic orbitals) and frontier levels are ωB97M-V's in SMD. Atoms are numbered by their lines in that point's own structure, and angles are in degrees.", "free_energies": "A free energy adds to each method's energy the zero-point and thermal terms of a rigid rotor and harmonic oscillator, with Grimme's free-rotor entropy for soft modes, at 1 mol/L. Each state is the lowest arrangement that was found for it, with no symmetry number or entropy of conformers, so values are for one bond. Changes of conformer and of hydrogen bonds, the moves of protons away from an intermediate's centre or within the reactants' and products' complexes, and a metal's uptake of water are all taken to be fast.", "barriers_and_rates": "The barrier is the largest rise in free energy along the path, from the separate reactants, their complex, or any intermediate that is reached before that rise's top. B3LYP-D4, with estimated thermal terms, judges which minima off the path are so reached. But where such a minimum seemed deep enough to raise the barrier, and its way in lay within about 30 kJ/mol of that top, ωB97M-V at 25 °C settles it for all methods. Every method's barrier is along the path that is lowest by ωB97M-V, which needn't be its own lowest. Rates are Eyring's, with no tunnelling or recrossing. The continuum is that of pure water at 25 °C at every temperature, which is a rough stand-in for a hot or concentrated bath, and its own entropy is counted in the energy. Bringing molecules together costs a gas's entropy here, so a barrier from the separate reactants probably grows too fast with temperature, by roughly 15 kJ/mol in 100 K, and these rates give no reliable activation energy."}, "known_errors": "These calculations missed their check against measurements, in every method. On 31 measured rates of molecules in water, ωB97M-V's barriers are 13 kJ/mol (17%) off on average, which is over a hundredfold in rate. It orders 49 of 53 clearly different pairs of molecules' rates rightly, but its differences are about as far off as the measured ones are large. Against 19 etch rates of Si, Ge and their compounds, each taken as one site's barrier, it's 27 kJ/mol (30%) off, and orders only 16 of 21 clear pairs rightly, so it doesn't predict selectivities. Its 22 activation energies are 30 kJ/mol (51%) too low on average. No molecule tested an oxidation, fluoride's attack on Si, or any bond of Si or Ge but Si–O, and nothing tested HfO₂, ZrO₂, a low-k film or any III–V compound but AlN. For Si–Si and Si–H bonds, ωB97M-V's barriers are 4 kJ/mol (5%) off on average against five etch rates of silicon, in baths with no oxidant. Water's own path also runs in such a bath, so a barrier above water's doesn't mean that this etchant slows the step. In our own tests, three new searches in place of the one, with an earlier and less thorough way of following them up, moved 102 barriers by 4 kJ/mol (6%) on average, 13 of them by over 10, and by at most 26. Converging and vibrating the structures again in a triple-zeta basis on every atom moved 21 smaller cases' barriers by 1.2 kJ/mol (1.4%) on average, and by at most 4. The forces leave out the grid's response. Adding it, on a finer grid, moved 34 structures' free energies by 0.3 kJ/mol on average (0.4% of a typical barrier), and by at most 3.", "separate_reactants": {"about": "The zero of every level is the cluster alone at 1 mol/L, and the etchant together with its waters at 1 mol/L, each in the continuum.", "cluster": {"centre": "Si2", "centre's_charge": 1.64, "centre's_neighbours": [{"atoms": "Si2–Si5", "group": "SiH₃, which leaves", "length_ang": 2.332, "bond_order": 0.93, "charge": 0.35}, {"atoms": "Si2–O1", "group": "OH", "length_ang": 1.621, "bond_order": 0.82, "charge": -0.9, "hydrogen_bonds_accepted": 0, "angle_from_the_leaving_atom": 111}, {"atoms": "Si2–F3", "group": "F", "length_ang": 1.616, "bond_order": 0.62, "charge": -0.59, "hydrogen_bonds_accepted": 0, "angle_from_the_leaving_atom": 112}, {"atoms": "Si2–F4", "group": "F", "length_ang": 1.616, "bond_order": 0.62, "charge": -0.59, "hydrogen_bonds_accepted": 0, "angle_from_the_leaving_atom": 112}], "highest_filled_eV": -11.064, "lowest_empty_eV": 0.786}, "etchant_with_its_waters": {"molecules": "OH⁻ + 3 H₂O", "highest_filled_eV": -9.85}}, "mechanism": "associative: the centre takes a new group, and the bond breaks afterwards", "lowest_path_found": [{"point": "the reactants' complex", "molecules": "Si₂H₃OF₂⁻ + 4 H₂O", "free_energy_at_25_C_kJ_per_mol": {"ωB97M-V": -32.0, "PBE0-D3(BJ)": -30.9, "r²SCAN-D4": -35.4, "LC-ωPBE-D3(BJ)": -25.9, "CCSD(T)": -34.3, "ωB97M-V in C-PCM": -36.7}, "energy_without_thermal_terms_by_ωB97M-V_kJ_per_mol": -102.5, "centre": "Si2", "centre's_charge": 1.61, "centre's_neighbours": [{"atoms": "Si2–Si5", "group": "SiH₃, which leaves", "length_ang": 2.338, "bond_order": 0.9, "charge": 0.28}, {"atoms": "Si2–O1", "group": "O", "length_ang": 1.572, "bond_order": 1.01, "charge": -1.05, "hydrogen_bonds_accepted": 3, "angle_from_the_leaving_atom": 116}, {"atoms": "Si2–F3", "group": "F", "length_ang": 1.635, "bond_order": 0.59, "charge": -0.6, "hydrogen_bonds_accepted": 0, "angle_from_the_leaving_atom": 107}, {"atoms": "Si2–F4", "group": "F", "length_ang": 1.635, "bond_order": 0.59, "charge": -0.6, "hydrogen_bonds_accepted": 0, "angle_from_the_leaving_atom": 108}]}, {"point": "saddle 1", "what": "Between the two ends of its descents, Si2–O9 forms, H10 moves from O8 to O1 and H19 moves from O9 to O8.", "unstable_mode_per_cm": "124i", "that_mode_mostly_changes": ["Si2–O9"], "free_energy_at_25_C_kJ_per_mol": {"ωB97M-V": 18.6, "PBE0-D3(BJ)": 19.2, "r²SCAN-D4": 11.3, "LC-ωPBE-D3(BJ)": 24.0, "CCSD(T)": 25.8, "ωB97M-V in C-PCM": 9.0}, "energy_without_thermal_terms_by_ωB97M-V_kJ_per_mol": -55.7, "centre": "Si2", "centre's_charge": 1.6, "centre's_neighbours": [{"atoms": "Si2–Si5", "group": "SiH₃, which leaves", "length_ang": 2.331, "bond_order": 0.9, "charge": 0.3}, {"atoms": "Si2–O1", "group": "OH", "length_ang": 1.63, "bond_order": 0.81, "charge": -0.96, "hydrogen_bonds_accepted": 0, "angle_from_the_leaving_atom": 123}, {"atoms": "Si2–F3", "group": "F", "length_ang": 1.672, "bond_order": 0.53, "charge": -0.63, "hydrogen_bonds_accepted": 0, "angle_from_the_leaving_atom": 99}, {"atoms": "Si2–F4", "group": "F", "length_ang": 1.638, "bond_order": 0.59, "charge": -0.6, "hydrogen_bonds_accepted": 0, "angle_from_the_leaving_atom": 117}, {"atoms": "Si2–O9", "group": "OH₂", "length_ang": 2.204, "bond_order": 0.25, "charge": -0.78, "hydrogen_bonds_accepted": 0, "angle_from_the_leaving_atom": 80}], "other_changing_bonds": [{"atoms": "O1–H10", "length_ang": 1.027, "bond_order": 0.65}, {"atoms": "O8–H10", "length_ang": 1.538, "bond_order": 0.2}, {"atoms": "O8–H19", "length_ang": 1.548, "bond_order": 0.19}, {"atoms": "O9–H19", "length_ang": 1.027, "bond_order": 0.66}]}, {"point": "intermediate 1", "what": "an adduct", "molecules": "Si₂H₅O₂F₂⁻ + 3 H₂O", "free_energy_at_25_C_kJ_per_mol": {"ωB97M-V": -51.9, "PBE0-D3(BJ)": -43.9, "r²SCAN-D4": -49.1, "LC-ωPBE-D3(BJ)": -44.9, "CCSD(T)": -48.1, "ωB97M-V in C-PCM": -56.3}, "energy_without_thermal_terms_by_ωB97M-V_kJ_per_mol": -132.2, "centre": "Si2", "centre's_charge": 1.6, "centre's_neighbours": [{"atoms": "Si2–Si5", "group": "SiH₃, which leaves", "length_ang": 2.35, "bond_order": 0.87, "charge": 0.27}, {"atoms": "Si2–O1", "group": "OH", "length_ang": 1.688, "bond_order": 0.68, "charge": -0.89, "hydrogen_bonds_accepted": 1, "angle_from_the_leaving_atom": 121}, {"atoms": "Si2–F3", "group": "F", "length_ang": 1.747, "bond_order": 0.46, "charge": -0.67, "hydrogen_bonds_accepted": 0, "angle_from_the_leaving_atom": 93}, {"atoms": "Si2–F4", "group": "F", "length_ang": 1.745, "bond_order": 0.44, "charge": -0.63, "hydrogen_bonds_accepted": 1, "angle_from_the_leaving_atom": 88}, {"atoms": "Si2–O7", "group": "OH", "length_ang": 1.691, "bond_order": 0.68, "charge": -0.88, "hydrogen_bonds_accepted": 1, "angle_from_the_leaving_atom": 121}]}, {"point": "saddle 2", "what": "Between the two ends of its descents, Si2–Si5 breaks and H17 moves from O8 to Si5.", "unstable_mode_per_cm": "177i", "that_mode_mostly_changes": ["Si2–Si5", "Si5–H17"], "free_energy_at_25_C_kJ_per_mol": {"ωB97M-V": -2.5, "PBE0-D3(BJ)": 3.8, "r²SCAN-D4": 0.6, "LC-ωPBE-D3(BJ)": 20.5, "CCSD(T)": 5.6, "ωB97M-V in C-PCM": -12.1}, "energy_without_thermal_terms_by_ωB97M-V_kJ_per_mol": -70.7, "centre": "Si2", "centre's_charge": 1.96, "centre's_neighbours": [{"atoms": "Si2–Si5", "group": "SiH₃, which leaves", "length_ang": 3.152, "bond_order": 0.24, "charge": -0.24}, {"atoms": "Si2–O1", "group": "OH", "length_ang": 1.613, "bond_order": 0.81, "charge": -0.93, "hydrogen_bonds_accepted": 0, "angle_from_the_leaving_atom": 85}, {"atoms": "Si2–F3", "group": "F", "length_ang": 1.614, "bond_order": 0.61, "charge": -0.58, "hydrogen_bonds_accepted": 0, "angle_from_the_leaving_atom": 78}, {"atoms": "Si2–F4", "group": "F", "length_ang": 1.632, "bond_order": 0.58, "charge": -0.61, "hydrogen_bonds_accepted": 0, "angle_from_the_leaving_atom": 174}, {"atoms": "Si2–O8", "group": "OH", "length_ang": 1.646, "bond_order": 0.73, "charge": -0.89, "hydrogen_bonds_accepted": 1, "angle_from_the_leaving_atom": 81}], "other_changing_bonds": [{"atoms": "Si5–H17", "length_ang": 2.609, "bond_order": 0.06}]}, {"point": "the products' complex", "molecules": "SiH₃O₃F₂⁻ + SiH₄ + 2 H₂O", "free_energy_at_25_C_kJ_per_mol": {"ωB97M-V": -167.2, "PBE0-D3(BJ)": -139.2, "r²SCAN-D4": -157.2, "LC-ωPBE-D3(BJ)": -151.5, "CCSD(T)": -163.1, "ωB97M-V in C-PCM": -168.4}, "energy_without_thermal_terms_by_ωB97M-V_kJ_per_mol": -240.0, "centre": "Si2", "centre's_charge": 1.95, "centre's_neighbours": [{"atoms": "Si2–Si5", "group": "SiH₄, which leaves", "length_ang": 4.511, "bond_order": 0, "charge": 0.57}, {"atoms": "Si2–O1", "group": "OH", "length_ang": 1.675, "bond_order": 0.71, "charge": -0.93, "hydrogen_bonds_accepted": 0}, {"atoms": "Si2–F3", "group": "F", "length_ang": 1.694, "bond_order": 0.49, "charge": -0.66, "hydrogen_bonds_accepted": 0}, {"atoms": "Si2–F4", "group": "F", "length_ang": 1.742, "bond_order": 0.47, "charge": -0.67, "hydrogen_bonds_accepted": 0}, {"atoms": "Si2–O6", "group": "OH", "length_ang": 1.688, "bond_order": 0.66, "charge": -0.89, "hydrogen_bonds_accepted": 1}, {"atoms": "Si2–O7", "group": "OH", "length_ang": 1.685, "bond_order": 0.67, "charge": -0.89, "hydrogen_bonds_accepted": 1}]}], "barrier": {"at_25_C_kJ_per_mol": {"ωB97M-V": 50.5, "PBE0-D3(BJ)": 50.1, "r²SCAN-D4": 49.7, "LC-ωPBE-D3(BJ)": 65.4, "CCSD(T)": 60.1, "ωB97M-V in C-PCM": 45.7}, "range_over_the_methods_kJ_per_mol": 19.7, "that_range_as_percent_of_ωB97M-V's_barrier": 39, "by_ωB97M-V_it_runs": "from the reactants' complex to saddle 1", "its_parts_by_ωB97M-V_kJ_per_mol": {"energy_in_a_vacuum": 39.9, "the_continuum": 6.9, "zero_point_energy": -3.3, "thermal_enthalpy": -5.8, "minus_T_times_entropy": 12.8}, "the_same_rise_by_the_structures'_B3LYP-D4_kJ_per_mol": 57.4}, "rates": [{"celsius": 25, "barrier_by_ωB97M-V_kJ_per_mol": 50.5, "log10_of_the_rate_per_second_with_1_mol_per_L_of_etchant": {"ωB97M-V": 3.9, "PBE0-D3(BJ)": 4.0, "r²SCAN-D4": 4.1, "LC-ωPBE-D3(BJ)": 1.3, "CCSD(T)": 2.3, "ωB97M-V in C-PCM": 4.8}, "log10_of_the_dilute_rate_constant_from_the_separate_reactants_by_ωB97M-V_L_per_mol_s": 9.5}, {"celsius": 80, "barrier_by_ωB97M-V_kJ_per_mol": 52.3, "log10_of_the_rate_per_second_with_1_mol_per_L_of_etchant": {"ωB97M-V": 5.1, "PBE0-D3(BJ)": 5.2, "r²SCAN-D4": 5.6, "LC-ωPBE-D3(BJ)": 3.3, "CCSD(T)": 3.7, "ωB97M-V in C-PCM": 5.8}}], "another_path": {"mechanism": "associative: the centre takes a new group, and the bond breaks afterwards", "points": ["the reactants' complex", "saddle 1", "intermediate 1", {"point": "saddle 3", "what": "Between the two ends of its descents, Si2–Si5 breaks.", "unstable_mode_per_cm": "175i", "that_mode_mostly_changes": ["Si2–Si5"], "free_energy_at_25_C_kJ_per_mol": {"ωB97M-V": -2.3, "PBE0-D3(BJ)": 5.0, "r²SCAN-D4": 0.8, "LC-ωPBE-D3(BJ)": 21.3, "CCSD(T)": 6.0, "ωB97M-V in C-PCM": -10.8}, "energy_without_thermal_terms_by_ωB97M-V_kJ_per_mol": -71.9, "centre": "Si2", "centre's_charge": 1.97, "centre's_neighbours": [{"atoms": "Si2–Si5", "group": "SiH₃, which leaves", "length_ang": 3.195, "bond_order": 0.22, "charge": -0.26}, {"atoms": "Si2–O1", "group": "OH", "length_ang": 1.619, "bond_order": 0.78, "charge": -0.91, "hydrogen_bonds_accepted": 1, "angle_from_the_leaving_atom": 85}, {"atoms": "Si2–F3", "group": "F", "length_ang": 1.628, "bond_order": 0.59, "charge": -0.61, "hydrogen_bonds_accepted": 0, "angle_from_the_leaving_atom": 175}, {"atoms": "Si2–F4", "group": "F", "length_ang": 1.614, "bond_order": 0.61, "charge": -0.58, "hydrogen_bonds_accepted": 0, "angle_from_the_leaving_atom": 78}, {"atoms": "Si2–O6", "group": "OH", "length_ang": 1.633, "bond_order": 0.77, "charge": -0.91, "hydrogen_bonds_accepted": 0, "angle_from_the_leaving_atom": 80}], "other_imaginary_modes_counted_as_real_per_cm": ["8i"]}, {"point": "intermediate 2", "what": "an intermediate with the bond broken and a new group on the centre", "molecules": "SiH₂O₂F₂ + SiH₃⁻ + 3 H₂O", "free_energy_at_25_C_kJ_per_mol": {"ωB97M-V": -26.5, "PBE0-D3(BJ)": -24.0, "r²SCAN-D4": -31.0, "LC-ωPBE-D3(BJ)": -4.7, "CCSD(T)": -21.8, "ωB97M-V in C-PCM": -34.1}, "energy_without_thermal_terms_by_ωB97M-V_kJ_per_mol": -93.4, "centre": "Si2", "centre's_charge": 2.05, "centre's_neighbours": [{"atoms": "Si2–Si5", "group": "SiH₃, which leaves", "length_ang": 4.438, "bond_order": 0, "charge": -0.29}, {"atoms": "Si2–O1", "group": "OH", "length_ang": 1.602, "bond_order": 0.82, "charge": -0.95, "hydrogen_bonds_accepted": 0, "angle_from_the_leaving_atom": 81}, {"atoms": "Si2–F3", "group": "F", "length_ang": 1.604, "bond_order": 0.63, "charge": -0.59, "hydrogen_bonds_accepted": 0, "angle_from_the_leaving_atom": 163}, {"atoms": "Si2–F4", "group": "F", "length_ang": 1.61, "bond_order": 0.62, "charge": -0.59, "hydrogen_bonds_accepted": 0, "angle_from_the_leaving_atom": 60}, {"atoms": "Si2–O8", "group": "OH", "length_ang": 1.602, "bond_order": 0.82, "charge": -0.95, "hydrogen_bonds_accepted": 0, "angle_from_the_leaving_atom": 81}]}, {"point": "saddle 4", "what": "Between the two ends of its descents, H15 moves from O7 to Si5.", "unstable_mode_per_cm": "629i", "that_mode_mostly_changes": ["Si5–H15", "O7–H15"], "free_energy_at_25_C_kJ_per_mol": {"ωB97M-V": -26.2, "PBE0-D3(BJ)": -25.7, "r²SCAN-D4": -34.7, "LC-ωPBE-D3(BJ)": -6.5, "CCSD(T)": -20.3, "ωB97M-V in C-PCM": -34.1}, "energy_without_thermal_terms_by_ωB97M-V_kJ_per_mol": -81.5, "centre": "Si2", "centre's_charge": 2.03, "centre's_neighbours": [{"atoms": "Si2–Si5", "group": "SiH₃, which leaves", "length_ang": 4.12, "bond_order": 0, "charge": -0.1}, {"atoms": "Si2–O1", "group": "OH", "length_ang": 1.615, "bond_order": 0.78, "charge": -0.93, "hydrogen_bonds_accepted": 1, "angle_from_the_leaving_atom": 86}, {"atoms": "Si2–F3", "group": "F", "length_ang": 1.611, "bond_order": 0.62, "charge": -0.59, "hydrogen_bonds_accepted": 0, "angle_from_the_leaving_atom": 148}, {"atoms": "Si2–F4", "group": "F", "length_ang": 1.614, "bond_order": 0.61, "charge": -0.59, "hydrogen_bonds_accepted": 0, "angle_from_the_leaving_atom": 101}, {"atoms": "Si2–O7", "group": "OH", "length_ang": 1.589, "bond_order": 0.9, "charge": -0.99, "hydrogen_bonds_accepted": 0, "angle_from_the_leaving_atom": 40}], "other_changing_bonds": [{"atoms": "Si5–H15", "length_ang": 1.947, "bond_order": 0.43}, {"atoms": "O7–H15", "length_ang": 1.142, "bond_order": 0.48}], "other_imaginary_modes_counted_as_real_per_cm": ["27i"]}, "the products' complex"], "barrier_at_25_C_kJ_per_mol": {"ωB97M-V": 50.5, "PBE0-D3(BJ)": 50.1, "r²SCAN-D4": 49.9, "LC-ωPBE-D3(BJ)": 66.2, "CCSD(T)": 60.1, "ωB97M-V in C-PCM": 45.7}}, "net_reaction": {"about": "That bond's reaction with the neutral reagent, between separate molecules in the continuum with no explicit water, each at 1 mol/L but for water, which is pure. Against eight measured equilibria, ωB97M-V's net reactions are 28 kJ/mol (109%) too favourable for the four in which HF replaces a borate's OH, and 6 (47%) off on average for the rest.", "smiles": "O + O[Si](F)(F)[SiH3] >> O[Si](O)(F)F + [SiH4]", "free_energy_at_25_C_kJ_per_mol": {"ωB97M-V": -124.3, "PBE0-D3(BJ)": -106.5, "r²SCAN-D4": -122.1, "LC-ωPBE-D3(BJ)": -110.8, "CCSD(T)": -122.3, "ωB97M-V in C-PCM": -128.7}, "energy_without_thermal_terms_by_ωB97M-V_kJ_per_mol": -110.1}, "other_saddles_or_held_points": {"about": "These are the structures' own B3LYP-D4 energies, with no thermal terms, above the reactants' complex. None is on the paths above.", "list": [{"between": ["intermediate 1", "an adduct"], "is_a_saddle": true, "energy_kJ_per_mol": 71.2, "changing_bonds_ang": ["O–H 1.46", "O–H 1.12", "O–H 1.06", "O–H 1.33"]}, {"between": ["the reactants' complex", "an adduct"], "is_a_saddle": true, "energy_kJ_per_mol": 76.5, "changing_bonds_ang": ["Si–O 2.40"]}, {"between": ["the reactants' complex", "an adduct"], "is_a_saddle": true, "energy_kJ_per_mol": 77.5, "changing_bonds_ang": ["Si–O 1.96"]}, {"between": ["intermediate 1", "an adduct"], "is_a_saddle": true, "energy_kJ_per_mol": 79.7, "changing_bonds_ang": ["O–H 1.25", "O–H 1.50", "O–H 1.18", "O–H 1.04", "O–H 1.51", "O–H 1.04"]}]}, "starts_in_the_search": 8794, "series": ["Si–SiH₃, with OH or F on the centre, in which what changes is the number of F groups on the centre", "Si(OH)F₂–SiH₃ with each etchant"], "structures_ang": {"the separate cluster": ["O -1.196 1.135 -1.026", "Si -0.057 -0.004 -0.840", "F -0.534 -1.369 -1.561", "F 1.257 0.402 -1.687", "Si 0.439 -0.342 1.413", "H -1.529 1.411 -1.896", "H 0.982 0.920 1.968", "H -0.807 -0.726 2.118", "H 1.445 -1.427 1.511"], "the reactants' complex": ["O -0.429 -0.292 0.342", "Si -0.598 0.019 1.873", "F -0.804 -1.341 2.757", "F -2.003 0.796 2.183", "Si 1.126 1.249 2.866", "O 1.716 0.292 -1.154", "O 0.088 -0.734 -3.229", "O -2.068 0.262 -1.701", "O -0.235 -2.665 -0.994", "H -1.507 0.109 -0.890", "H 2.401 0.492 2.764", "H 1.286 2.544 2.155", "H 0.847 1.523 4.300", "H 1.798 1.256 -1.196", "H -0.741 -0.365 -2.851", "H 0.775 -0.360 -2.634", "H -2.171 1.223 -1.758", "H 0.944 0.125 -0.546", "H -0.320 -1.869 -0.413", "H -0.106 -2.265 -1.874"], "saddle 1": ["O 0.498 -1.977 -0.393", "Si 0.795 -1.333 1.075", "F 1.136 -2.770 1.860", "F -0.530 -1.011 1.982", "Si 2.741 -0.155 1.586", "O -2.609 0.752 -1.929", "O -2.254 1.559 0.654", "O -0.214 -0.244 -2.132", "O 0.314 0.632 0.202", "H 0.237 -1.352 -1.165", "H 2.430 0.999 2.472", "H 3.760 -0.993 2.277", "H 3.359 0.371 0.340", "H -2.713 1.501 -2.535", "H -2.475 1.283 -0.274", "H -2.773 0.969 1.222", "H -1.675 0.390 -2.101", "H 0.378 -0.037 -2.869", "H 0.154 0.442 -0.794", "H -0.557 0.974 0.520"], "intermediate 1": ["O 0.567 -1.796 0.419", "Si 0.969 -0.457 -0.528", "F 2.669 -0.698 -0.203", "F -0.730 -0.212 -0.839", "Si 1.279 -0.651 -2.849", "O -1.411 -1.561 2.406", "O 1.014 1.051 0.236", "O -0.830 2.487 1.664", "O -2.678 0.532 0.961", "H 1.343 -2.238 0.792", "H 0.819 0.584 -3.551", "H 2.686 -0.890 -3.281", "H 0.464 -1.771 -3.403", "H -0.704 -1.686 1.735", "H -0.159 2.004 1.121", "H 1.895 1.278 0.568", "H -0.957 3.334 1.211", "H -1.951 -0.837 2.022", "H -2.116 0.223 0.221", "H -2.168 1.305 1.295"], "saddle 2": ["O -0.071 0.246 1.884", "Si -1.370 0.877 1.166", "F -1.705 2.396 1.594", "F -2.564 0.153 2.012", "Si 0.729 2.491 -0.544", "O -1.600 -2.322 -0.898", "O 1.100 -2.710 -0.592", "O -1.850 0.422 -0.341", "O 2.117 -0.482 0.593", "H 0.772 0.043 1.381", "H 0.586 3.532 -1.645", "H 2.039 1.865 -1.028", "H 1.326 3.391 0.527", "H -2.112 -2.802 -0.230", "H 2.271 0.187 -0.098", "H 0.125 -2.588 -0.716", "H -1.260 0.862 -0.988", "H 1.787 -1.283 0.109", "H -1.766 -1.373 -0.709", "H 1.445 -2.905 -1.476"], "the products' complex": ["O 2.333 1.090 -2.447", "Si 1.280 0.631 -1.227", "F 1.211 2.237 -0.692", "F 1.336 -1.024 -1.768", "Si -1.312 -2.327 0.983", "O -0.388 0.667 -1.477", "O 1.865 0.172 0.286", "O -1.926 1.576 0.604", "O 0.214 1.062 2.384", "H 2.608 0.352 -3.009", "H -1.985 -1.465 1.983", "H -1.761 -3.730 1.165", "H -1.666 -1.875 -0.384", "H -0.748 -0.177 -1.788", "H 1.994 -0.783 0.370", "H -0.584 1.282 1.855", "H -1.404 1.291 -0.185", "H 0.157 -2.255 1.167", "H -2.077 2.524 0.475", "H 0.851 0.749 1.706"], "saddle 3": ["O 0.081 0.339 1.475", "Si 1.509 -0.412 1.608", "F 1.502 -0.760 3.198", "F 1.492 -1.924 1.044", "Si 1.696 0.040 -1.550", "O 2.937 0.376 1.518", "O -2.274 -1.186 1.241", "O -2.882 0.208 -1.055", "O -0.846 1.919 -0.417", "H -0.171 0.941 0.711", "H 2.717 -0.425 -2.580", "H 0.537 -0.843 -1.991", "H 1.250 1.315 -2.270", "H 3.094 0.607 0.579", "H -2.012 -2.107 1.091", "H -1.433 -0.712 1.423", "H -2.651 -0.323 -1.833", "H -2.715 -0.385 -0.281", "H -0.233 1.975 -1.170", "H -1.598 1.358 -0.740"], "intermediate 2": ["O -0.125 1.023 -2.160", "Si 0.822 -0.249 -2.391", "F 0.870 -0.517 -3.971", "F 2.347 0.125 -2.035", "Si 1.937 0.691 1.801", "O -2.841 -0.443 0.691", "O -0.960 1.591 0.237", "O 0.416 -1.633 -1.692", "O -0.316 -1.662 0.801", "H -0.468 1.261 -1.234", "H 3.086 -0.288 1.583", "H 2.197 0.978 3.275", "H 2.628 1.926 1.232", "H -3.410 -0.691 -0.055", "H -1.684 0.952 0.424", "H -0.195 1.258 0.779", "H 0.120 -1.666 -0.722", "H 0.236 -0.914 1.157", "H -3.426 -0.431 1.465", "H -1.235 -1.311 0.815"], "saddle 4": ["O 0.010 -1.275 -0.962", "Si -1.400 -1.935 -0.533", "F -1.439 -3.437 -1.112", "F -2.533 -1.204 -1.421", "Si -1.246 0.561 2.742", "O 1.692 -0.147 0.671", "O -1.764 -1.946 1.014", "O 0.470 0.712 -2.849", "O 2.346 1.792 -1.145", "H 0.645 -0.881 -0.276", "H 0.197 1.054 2.727", "H -1.937 1.862 2.385", "H -1.471 0.548 4.241", "H 1.194 0.248 1.410", "H -1.590 -1.019 1.658", "H 1.972 0.618 0.106", "H 0.850 0.327 -3.654", "H 0.245 -0.057 -2.278", "H 1.689 1.491 -1.821", "H 2.069 2.689 -0.904"]}, "run_times": ["search by a learned potential (OrbMol-v2) plus a model of solvation, 2 runs (11 to 20 atoms): 298 to 1,843 s each on 16 vCPUs (AMD EPYC).", "convergence of saddles, with the descents to their ends, by B3LYP-D4 in C-PCM water, in PySCF, 8 runs (20 atoms): 174 to 498 s each on 8 vCPUs (AMD EPYC, Intel Xeon).", "relaxation of the lowest candidates by B3LYP-D4 in C-PCM water, in PySCF, 4 runs (20 atoms): 254 to 696 s each on 8 vCPUs (AMD EPYC, Intel Xeon).", "vibrations by B3LYP-D4 in C-PCM water, in PySCF, 8 runs (20 atoms): 242 to 484 s each on 16 vCPUs (AMD EPYC, Intel Xeon).", "def2-TZVPD single points in PySCF, in four functionals in SMD water, and in ωB97M-V also in C-PCM and a vacuum, 17 runs (3 to 20 atoms): 18 to 525 s each on 4 vCPUs (AMD EPYC, Intel Xeon).", "search by a learned potential (OrbMol-v2) plus a model of solvation, 4 runs (3 to 9 atoms): 10 to 184 s each on 4 vCPUs (AMD EPYC).", "relaxation of the lowest candidates by B3LYP-D4 in C-PCM water, in PySCF, 5 runs (3 to 11 atoms): 15 to 108 s each on 4 vCPUs (AMD EPYC).", "vibrations by B3LYP-D4 in C-PCM water, in PySCF, 5 runs (3 to 11 atoms): 7 to 101 s each on 4 vCPUs (AMD EPYC)."]}